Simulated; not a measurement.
{"formula": "NaInSn2Br6", "space_group": "P1", "property": "refractive index and optical absorption", "method": {"name": "r²SCAN+rVV10 by independent particles, moved to HSE06's gap, without excitons, local fields, phonons or spin–orbit coupling", "program": "dft", "known_error": "In our tests on 54 crystals with direct gaps over 1.2 eV, it missed the refractive index measured below the gap by 3% on average, while Abbe numbers were about a quarter too high, and absorption near the edge was often only half the measured."}, "notes": ["The onsets share the error of HSE06's gap. In our tests on 31 oxides and halides of Zn, Cd, Ga, In, Ge, Sn or Sb, HSE06's gap was nearly always narrower than the measured one, by 0.55 eV on average.", "If this is a halide perovskite, its gap with the coupling is far too narrow: in our tests by 0.5 eV with germanium, and in static cubic cells by 1.1 to 2.1 with tin and 1.5 with lead.", "Coordinates of k are in the reciprocal axes of the conventional cell.", "The remaining notes are on the crystal's structure and ground state.", "The gap of a halide in r²SCAN+rVV10 is typically 25 to 35% too narrow, by our tests."], "caution": "The crystal's structure or ground state is in some doubt; see the notes after the results.", "values": {"refractive_index_at_long_wavelengths": 2.14, "electronic_permittivity": 4.58, "refractive_index_at_589_nm": 2.27, "refractive_index_at_589_nm_by_polarisation": {"at 8° from c": 2.2, "nearly perpendicular to the bc plane": 2.24, "at 28° from b": 2.36}, "birefringence_at_long_wavelengths": 0.122, "birefringence_at_589_nm": 0.158, "abbe_number": 11, "onset_of_direct_absorption_at_1_per_μm_eV": 3.28, "onset_above_band_gap_eV": 0.13, "onset_of_direct_absorption_at_10_per_μm_eV": 3.58, "direct_absorption_at_589_nm_per_μm": 0, "efficiency_of_an_ideal_solar_cell_0.5_μm_thick_by_direct_absorption_percent": 2.3}, "structure": {"cell": {"a": 6.966, "b": 8.202, "c": 7.146, "alpha": 67.89, "beta": 66.8, "gamma": 68.21}, "sites": [["Na", "1a", 0, 0, 0], ["In", "1a", 0.5668, 0.509, 0.4239], ["Sn", "1a", 0.3346, 0.285, 0.0817], ["Sn", "1a", 0.816, 0.8052, 0.6329], ["Br", "1a", 0.1613, 0.7141, 0.778], ["Br", "1a", 0.0856, 0.6337, 0.3357], ["Br", "1a", 0.341, 0.1879, 0.754], ["Br", "1a", 0.5712, 0.9388, 0.2216], ["Br", "1a", 0.7209, 0.3819, 0.8468], ["Br", "1a", 0.9314, 0.1207, 0.3714]], "relaxed_in": "r²SCAN+rVV10", "starting_structure": "a calculated one from the Alexandria database"}, "ground_state": {"method": "r²SCAN+rVV10", "program": "dft", "energy_above_hull_meV_per_atom": 49, "magnetic_order": "none"}, "notes_on_the_results": {"notes": ["Every transition is moved up by 0.46 eV, which makes the least direct gap 3.25 eV, as in HSE06. The band gap in HSE06 is 3.15 eV, and without phonons nothing is absorbed between the two.", "The transition across r²SCAN+rVV10's least direct gap, at the zone-boundary point k = (0.5, 0, 0.5), is weak: its Kane energy 2|p|²/m is 0.26 eV, as a mean over polarisations. The first transition at that point whose mean Kane energy is 1 eV or more lies 0.08 eV higher.", "Some polarisation reaches 1 per μm at 3.26 eV, and at 3.42 eV all of them do, a spread of 0.16 eV. The first polarisation lies at 9° from b and the last at 40° from a, 88° apart.", "Up to 10 eV, the mean ε₂, smoothed by 0.1 eV, has a peak of 6.6 at 5.9 eV.", "Sunlight (AM1.5G) offers 1.2 mA/cm² above the band gap of 3.15 eV, of which a film 500 nm thick on a mirror, with no reflection at its front, absorbs 0.9 by direct transitions. With only the radiative loss of a perfect absorber with that gap, a film's efficiency would be 2.3%.", "Spin–orbit coupling, which is left out, narrows the band gap by 0.06 eV, but hardly changes the least direct one.", "The remaining notes are on the crystal's structure and ground state.", "The crystal's relaxation moved far from the starting structure."]}, "run_times": {"this_property": ["HSE06 single point with band energies (10 atoms, 36 k-points, bands at 8 k-points): 33 s on 16 vCPUs (Intel Xeon).", "r²SCAN+rVV10 single point with independent-particle optics (10 atoms, 60 k-points, 104 bands, k·p interpolation between the k-points): 1.9 min on 4 vCPUs (Intel Xeon).", "r²SCAN+rVV10 single point with independent-particle optics (10 atoms, 60 k-points, 1 k-point for the optics, 24 empty bands): 26 s on 16 vCPUs (Intel Xeon).", "Together these used 23 vCPU-minutes."]}}